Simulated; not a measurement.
{"material": "HfO2 with Sn on 12.5% of the cation sites, stress-free", "wanted": "its permittivity, stiffness and piezoelectric constants", "series": ["HfO2 with 4 X on cation sites, in a cell of 32 formula units, stress-free: the element X changes", "Fluorite oxides with 4 Sn on cation sites, in a cell of 32 formula units, stress-free: the host changes", "HfO2 with n Sn on cation sites, in a cell of 32 formula units, stress-free: the number n changes"], "method": "Plane-wave PAW DFT in our DFT code, at 0 K, in a neutral periodic cell of 32 formula units, Hf28Sn4O64, with a smooth cutoff centred at 570 eV (510 in HSE06). Structures were searched with the learned potential PET-MAD, and relaxed on the forces of r²SCAN+rVV10. The cations are in one fixed quasi-random arrangement. The search for the tetragonal phase leans against forms in which Hf and Zr lose their eighth bond, so such a form can lie lower. The cell's edges are relaxed and its angles held, but for the monoclinic one. Values in r²SCAN, PBEsol, LDA and HSE06 are each relaxed again in that functional, on its own lattice. Gaps are between the last filled and the first empty level on four k-points that include Γ, after a search for lower electronic states. Optical permittivities and Born charges are by perturbation theory, on k-points that our DFT code refines. The ions' harmonic response, the stiffness and the Berry phases are by finite differences on the k-point (¼, ¼, ¼), and in HSE06 on those four points.", "definitions": "Permittivities are relative and at fixed strain, stiffnesses are at fixed field, and piezoelectric constants are the proper ones. All are those of one domain, with no part from moving walls, hopping defects or a change of phase. Axes 1, 2 and 3 are x, y and z, which lie along or near each cell's a, b and c. In the polar phase a is the long axis, and c points along the polarisation as counted from the fluorite structure. The tetragonal phase has a cell like the fluorite's, and its fourfold axis is that of its largest shift, which is usually a. d33f is along c, with the plane across it clamped. A mean is a third of the trace. The effective polar frequency is that at which one vibration with all the Born charges' strength would give the ions' part of the permittivity. The shifts are means along axis 3, for a field or a strain along it, and linearity is tested only there. Coordinations are Hoppe's effective ones.", "known_errors": ["Mean errors of r²SCAN+rVV10 against measurements at room temperature, with marks that were set beforehand: monoclinic and polar fluorites' static permittivity, 17% on 4 values (mark 25%); bulk yttria-stabilised zirconia's static permittivity, 21% on 4 values (mark 20%) and 44% on 1 change with doping, which misses; doped tetragonal and cubic films' static permittivity, 41% on 6 values (mark 25%), which misses; yttria-stabilised zirconia's optical permittivity, 9% on 1 value (mark 10%).", "For HfO2 and its alloys alone, the sizes were off by these amounts: static permittivity −31 to +145% (8 values).", "For ZrO2 and its alloys alone, the sizes were off by these amounts: static permittivity −11 to +27% (6 values); optical permittivity +9% (1 value).", "Laboratories differ by up to about half on these permittivities. Stiffnesses, piezoelectric constants, strained films and uncompensated vacancies weren't checked against measurements.", "Against denser k-meshes, in one or two doped cells, the semilocal permittivities, stiffnesses and e33 moved by 0.2% at most, and the shears' e by under 2%, but the one k-point splits tetragonal HfO2's two equal principal values by up to 6%.", "In 16 polar cells VASP, along our DFT code's patterns of shifts, differed on average by 2.9% in the ions' part of ε33, 3.7% in e33 and 0.6% in C33.", "In 3 doped hafnias, the standard deviation between two or three quasi-random arrangements was 0 to 2% in the monoclinic phase's mean static permittivity, 1 to 5% in the polar one's, 18 to 39% in the tetragonal one's and 7 to 43% in e33.", "In 5 doped zirconias, the standard deviation between two or three quasi-random arrangements was 0 to 1% in the monoclinic phase's mean static permittivity, 1 to 10% in the polar one's, 2 to 7% in the tetragonal one's and 3 to 32% in e33."], "doubts": ["Some of these results are doubtful; see the notes after them."], "phases": {"polar orthorhombic (Pca2₁)": {"mean_static_permittivity": {"r²SCAN+rVV10": 20.9, "r²SCAN": 22.0, "PBEsol": 22.3, "LDA": 20.9, "HSE06": 21.4}, "static_permittivity_11_22_33": {"r²SCAN+rVV10": [18.1, 22.3, 22.4], "r²SCAN": [18.4, 23.5, 24.1], "PBEsol": [19.3, 24.2, 23.4], "LDA": [18.5, 22.7, 21.5], "HSE06": [17.6, 22.6, 24.0]}, "mean_optical_permittivity": {"r²SCAN+rVV10": 4.71, "r²SCAN": 4.68, "PBEsol": 5.14, "LDA": 5.15, "HSE06": 4.38}, "e33_C_per_m2": {"r²SCAN+rVV10": -1.91, "r²SCAN": -2.12, "PBEsol": -1.81, "LDA": -1.75, "HSE06": -2.26}, "e31_C_per_m2": {"r²SCAN+rVV10": -2.58, "r²SCAN": -3.44, "PBEsol": -2.49, "LDA": -1.88, "HSE06": -3.74}, "e32_C_per_m2": {"r²SCAN+rVV10": -1.7, "r²SCAN": -1.95, "PBEsol": -1.64, "LDA": -1.48, "HSE06": -2.02}, "e15_C_per_m2": {"r²SCAN+rVV10": -0.39, "r²SCAN": -0.52, "PBEsol": -0.36, "LDA": -0.25, "HSE06": -0.59}, "e24_C_per_m2": {"r²SCAN+rVV10": 0.44, "r²SCAN": 0.39, "PBEsol": 0.49, "LDA": 0.56, "HSE06": 0.33}, "d33_pm_per_V": {"r²SCAN+rVV10": -3.2, "r²SCAN": -3.8, "PBEsol": -3.0, "LDA": -3.1, "HSE06": -4.6}, "d31_pm_per_V": {"r²SCAN+rVV10": -6.6, "r²SCAN": -12.2, "PBEsol": -6.5, "LDA": -3.5, "HSE06": -15.9}, "d32_pm_per_V": {"r²SCAN+rVV10": -1.1, "r²SCAN": -0.7, "PBEsol": -1.1, "LDA": -1.3, "HSE06": -0.3}, "d15_pm_per_V": {"r²SCAN+rVV10": -4.5, "r²SCAN": -7.0, "PBEsol": -4.6, "LDA": -2.7, "HSE06": -8.9}, "d24_pm_per_V": {"r²SCAN+rVV10": 4.4, "r²SCAN": 3.8, "PBEsol": 5.3, "LDA": 5.8, "HSE06": 3.3}, "d33f_pm_per_V": {"r²SCAN+rVV10": -4.93, "r²SCAN": -5.64, "PBEsol": -4.88, "LDA": -4.49, "HSE06": -6.04}, "C11_C22_C33_GPa": {"r²SCAN+rVV10": [335, 405, 390], "r²SCAN": [265, 395, 380], "PBEsol": [322, 385, 372], "LDA": [383, 408, 392], "HSE06": [226, 394, 377]}, "C23_C13_C12_GPa": {"r²SCAN+rVV10": [124, 81, 131], "r²SCAN": [115, 51, 102], "PBEsol": [121, 84, 128], "LDA": [134, 111, 155], "HSE06": [112, 33, 87]}, "C44_C55_C66_GPa": {"r²SCAN+rVV10": [97, 87, 135], "r²SCAN": [94, 76, 127], "PBEsol": [89, 81, 126], "LDA": [95, 92, 137], "HSE06": [95, 67, 123]}, "Hill_bulk_and_shear_moduli_GPa": {"r²SCAN+rVV10": [198, 114], "r²SCAN": [170, 107], "PBEsol": [192, 107], "LDA": [220, 115], "HSE06": [154, 103]}, "gap_eV": {"r²SCAN+rVV10": 4.43, "r²SCAN": 4.41, "PBEsol": 3.67, "LDA": 3.77, "HSE06": 5.57}, "lattice_constants_A": {"r²SCAN+rVV10": [5.241, 5.013, 5.049], "r²SCAN": [5.267, 5.024, 5.066], "PBEsol": [5.242, 5.016, 5.05], "LDA": [5.19, 4.976, 5.005], "HSE06": [5.279, 5.024, 5.071]}, "what_explains_them_in_r²SCAN+rVV10": {"volume_per_cation_site_A3": 33.16, "density_g_per_cm3": 10.166, "by_element": {"Sn": {"coordination": 6.5, "bond_A": 2.114, "bader_charge_e": 2.6, "mean_born_charge_e": 4.54, "shift_against_O_pm_per_MV_per_cm": 0.74, "shift_against_O_pm_per_percent_of_strain": -1.51}, "Hf": {"coordination": 6.8, "bond_A": 2.131, "bader_charge_e": 2.73, "mean_born_charge_e": 5.18, "shift_against_O_pm_per_MV_per_cm": 0.72, "shift_against_O_pm_per_percent_of_strain": -1.22}, "O": {"coordination": 3.4, "bond_A": 2.128, "bader_charge_e": -1.36, "mean_born_charge_e": -2.55}}, "largest_shear_stress_that_the_held_shape_leaves_GPa": 0.5, "anions'_mean_polar_shift_A": 0.273, "effective_polar_frequency_per_cm": 306, "ions'_part_of_the_permittivity_33": {"linear": 17.8, "between fields of ±1 MV/cm": 17.8}, "with_the_ions_clamped": {"e33_C_per_m2": 0.58, "C33_GPa": 451}, "ions'_part_of_e33_C_per_m2": {"linear": -2.49, "between strains of ±0.5%": -2.5}}}, "tetragonal (P4₂/nmc)": {"mean_static_permittivity": {"r²SCAN+rVV10": 40.8, "r²SCAN": 41.8, "PBEsol": 41.0, "LDA": 41.1, "HSE06": 36.0}, "static_permittivity's_principal_values": {"r²SCAN+rVV10": [17.1, 45.0, 60.4], "r²SCAN": [17.0, 46.4, 62.1], "PBEsol": [18.4, 44.6, 59.9], "LDA": [18.4, 45.6, 59.4], "HSE06": [17.0, 40.4, 50.6]}, "mean_optical_permittivity": {"r²SCAN+rVV10": 4.68, "r²SCAN": 4.65, "PBEsol": 5.11, "LDA": 5.13, "HSE06": 4.37}, "Hill_bulk_and_shear_moduli_GPa": {"r²SCAN+rVV10": [190, 62]}, "gap_eV": {"r²SCAN+rVV10": 4.46, "r²SCAN": 4.48, "PBEsol": 3.69, "LDA": 3.74, "HSE06": 5.6}, "lattice_constants_A": {"r²SCAN+rVV10": [5.226, 5.063, 5.057], "r²SCAN": [5.252, 5.076, 5.07], "PBEsol": [5.218, 5.067, 5.059], "LDA": [5.155, 5.025, 5.017], "HSE06": [5.247, 5.076, 5.071]}, "share_of_Hf_and_Zr_with_eight_bonds_of_those_that_vacancies_allow": {"r²SCAN+rVV10": 0.61, "r²SCAN": 0.57, "PBEsol": 0.57, "LDA": 0.64, "HSE06": 0.54}, "what_explains_them_in_r²SCAN+rVV10": {"volume_per_cation_site_A3": 33.46, "density_g_per_cm3": 10.077, "by_element": {"Sn": {"coordination": 5.7, "bond_A": 2.062, "bader_charge_e": 2.59, "mean_born_charge_e": 4.36, "shift_against_O_pm_per_MV_per_cm": 1.66}, "Hf": {"coordination": 6.4, "bond_A": 2.127, "bader_charge_e": 2.74, "mean_born_charge_e": 5.22, "shift_against_O_pm_per_MV_per_cm": 2.07}, "O": {"coordination": 3.2, "bond_A": 2.119, "bader_charge_e": -1.36, "mean_born_charge_e": -2.56}}, "largest_shear_stress_that_the_held_shape_leaves_GPa": 0.6, "anions'_mean_tetragonal_shift_along_a_b_c_A": [0.31, 0.0, 0.02], "effective_polar_frequency_per_cm": 204, "ions'_part_of_the_permittivity_33": {"linear": 45.6, "between fields of ±1 MV/cm": 47.4}}}, "monoclinic (P2₁/c)": {"mean_static_permittivity": {"r²SCAN+rVV10": 17.1, "r²SCAN": 17.7, "PBEsol": 18.0, "LDA": 17.2, "HSE06": 17.4}, "static_permittivity's_principal_values": {"r²SCAN+rVV10": [14.1, 17.7, 19.4], "r²SCAN": [14.5, 18.2, 20.3], "PBEsol": [14.9, 18.6, 20.6], "LDA": [14.2, 17.8, 19.6], "HSE06": [14.3, 17.8, 20.2]}, "mean_optical_permittivity": {"r²SCAN+rVV10": 4.56, "r²SCAN": 4.53, "PBEsol": 4.96, "LDA": 4.98, "HSE06": 4.25}, "Hill_bulk_and_shear_moduli_GPa": {"r²SCAN+rVV10": [185, 96]}, "gap_eV": {"r²SCAN+rVV10": 4.18, "r²SCAN": 4.16, "PBEsol": 3.46, "LDA": 3.56, "HSE06": 5.27}, "lattice_constants_A": {"r²SCAN+rVV10": [5.279, 5.093, 5.167], "r²SCAN": [5.316, 5.116, 5.161], "PBEsol": [5.288, 5.1, 5.166], "LDA": [5.227, 5.051, 5.134], "HSE06": [5.327, 5.126, 5.148]}, "what_explains_them_in_r²SCAN+rVV10": {"angles_deg": [90.0, 90.0, 98.9], "volume_per_cation_site_A3": 34.31, "density_g_per_cm3": 9.825, "by_element": {"Sn": {"coordination": 6.5, "bond_A": 2.111, "bader_charge_e": 2.61, "mean_born_charge_e": 4.53, "shift_against_O_pm_per_MV_per_cm": 0.5}, "Hf": {"coordination": 6.7, "bond_A": 2.125, "bader_charge_e": 2.72, "mean_born_charge_e": 5.12, "shift_against_O_pm_per_MV_per_cm": 0.5}, "O": {"coordination": 3.4, "bond_A": 2.125, "bader_charge_e": -1.36, "mean_born_charge_e": -2.52}}, "effective_polar_frequency_per_cm": 343, "ions'_part_of_the_permittivity_33": {"linear": 13.0, "between fields of ±1 MV/cm": 13.1}}}}, "changes": {"from": "HfO2, stress-free", "the polar phase's mean static permittivity": {"r²SCAN+rVV10": 0.0, "r²SCAN": 0.4, "PBEsol": 0.0, "LDA": -0.2, "HSE06": 0.6, "methods_agree_on_the_sign": "too close to tell"}, "the polar phase's e33, in C/m²": {"r²SCAN+rVV10": -0.51, "r²SCAN": -0.85, "PBEsol": -0.47, "LDA": -0.28, "HSE06": -0.96, "methods_agree_on_the_sign": "yes"}, "the polar phase's d33 with its plane clamped, in pm/V": {"r²SCAN+rVV10": -1.51, "r²SCAN": -2.54, "PBEsol": -1.46, "LDA": -0.85, "HSE06": -2.93, "methods_agree_on_the_sign": "yes"}, "the tetragonal phase's mean static permittivity": {"r²SCAN+rVV10": -38.8, "r²SCAN": -80.3, "PBEsol": -44.4, "LDA": -15.1, "HSE06": -45.3, "methods_agree_on_the_sign": "yes"}, "the monoclinic phase's mean static permittivity": {"r²SCAN+rVV10": -0.2, "r²SCAN": 0.1, "PBEsol": -0.2, "LDA": -0.3, "HSE06": 0.4, "methods_agree_on_the_sign": "no"}}, "r²SCAN+rVV10_structure_of_the_polar_phase": {"cell_A": [[10.482, 0.0, 0.0], [0.0, 10.025, 0.0], [0.0, 0.0, 10.098]], "fractional_positions": {"Sn": "0.9806 0.9931 0.9953; 0.7700 0.4938 0.7452; 0.4791 0.4941 0.4947; 0.5182 0.2568 0.2480", "Hf": "0.9833 0.9910 0.5017; 0.0162 0.7590 0.7505; 0.0170 0.7601 0.2505; 0.9832 0.4902 0.0007; 0.9863 0.4919 0.4990; 0.0173 0.2592 0.7496; 0.0149 0.2571 0.2506; 0.7639 0.9903 0.7495; 0.7667 0.9916 0.2499; 0.7339 0.7565 0.0001; 0.7334 0.7585 0.4989; 0.7671 0.4922 0.2523; 0.7337 0.2597 0.0006; 0.7343 0.2586 0.5028; 0.4845 0.9895 0.9992; 0.4845 0.9930 0.5010; 0.5146 0.7553 0.7490; 0.5168 0.7602 0.2499; 0.4839 0.4904 0.0028; 0.5169 0.2597 0.7530; 0.2670 0.9915 0.7517; 0.2660 0.9920 0.2494; 0.2338 0.7575 0.0017; 0.2341 0.7607 0.5007; 0.2672 0.4912 0.7517; 0.2633 0.4912 0.2497; 0.2338 0.2560 0.0004; 0.2344 0.2580 0.5002", "O": "0.8663 0.8560 0.8752; 0.8827 0.8536 0.6251; 0.8667 0.8546 0.3745; 0.8852 0.8559 0.1243; 0.9337 0.5897 0.8197; 0.8174 0.5896 0.5652; 0.9350 0.5894 0.3188; 0.8154 0.5882 0.0709; 0.8648 0.3560 0.8741; 0.8866 0.3561 0.6243; 0.8659 0.3550 0.3754; 0.8832 0.3545 0.1251; 0.9333 0.0900 0.8160; 0.8153 0.0882 0.5699; 0.9329 0.0894 0.3215; 0.8169 0.0895 0.0695; 0.6157 0.8904 0.8740; 0.6324 0.8926 0.6243; 0.6170 0.8964 0.3748; 0.6349 0.8938 0.1245; 0.6841 0.6583 0.8183; 0.5662 0.6582 0.5678; 0.6840 0.6612 0.3185; 0.5660 0.6601 0.0693; 0.6133 0.3915 0.8816; 0.6401 0.3919 0.6336; 0.6132 0.3950 0.3819; 0.6326 0.3936 0.1308; 0.6834 0.1577 0.8222; 0.5671 0.1608 0.5718; 0.6842 0.1624 0.3196; 0.5673 0.1579 0.0694; 0.3655 0.8535 0.8750; 0.3835 0.8561 0.6253; 0.3669 0.8578 0.3752; 0.3848 0.8540 0.1248; 0.4334 0.5885 0.8220; 0.3166 0.5916 0.5712; 0.4324 0.5915 0.3157; 0.3142 0.5861 0.0691; 0.3651 0.3541 0.8769; 0.3873 0.3578 0.6262; 0.3635 0.3594 0.3775; 0.3841 0.3519 0.1289; 0.4343 0.0883 0.8200; 0.3165 0.0903 0.5713; 0.4332 0.0921 0.3206; 0.3167 0.0873 0.0683; 0.1150 0.8958 0.8793; 0.1332 0.8954 0.6276; 0.1165 0.8959 0.3772; 0.1367 0.8908 0.1282; 0.1833 0.6616 0.8192; 0.0671 0.6610 0.5700; 0.1837 0.6607 0.3212; 0.0660 0.6583 0.0703; 0.1162 0.3949 0.8753; 0.1360 0.3946 0.6248; 0.1152 0.3940 0.3742; 0.1328 0.3912 0.1247; 0.1840 0.1606 0.8192; 0.0656 0.1609 0.5687; 0.1838 0.1609 0.3193; 0.0664 0.1570 0.0695"}}, "notes_on_the_results": {"doubts": ["In every method the tetragonal cell has distorted with the cell's own period, and only 54 to 64% of the Hf and Zr that could have eight bonds keep them. That can halve its permittivity."]}, "run_times": ["one phase's search with PET-MAD, and its r²SCAN+rVV10 relaxations in our DFT code, 3 runs (96 atoms): 238 to 620 s each on 4 vCPUs (AMD EPYC).", "one phase's search with PET-MAD, and its r²SCAN+rVV10 relaxations in our DFT code, 3 runs (96 atoms): 183 to 697 s each on 8 vCPUs (AMD EPYC).", "r²SCAN+rVV10 relaxations and responses to fields and strains, for 3 phases, in our DFT code (96 atoms): 3,886 s on 16 vCPUs (AMD EPYC).", "the phases relaxed again in r²SCAN, in our DFT code, with steps from PET-MAD (96 atoms): 245 s on 4 vCPUs (AMD EPYC).", "r²SCAN relaxations and responses to fields and strains, for 3 phases, in our DFT code (96 atoms): 1,676 s on 16 vCPUs (AMD EPYC).", "the phases relaxed again in PBEsol, in our DFT code, with steps from PET-MAD (96 atoms): 205 s on 4 vCPUs (AMD EPYC).", "PBEsol relaxations and responses to fields and strains, for 3 phases, in our DFT code (96 atoms): 1,221 s on 16 vCPUs (AMD EPYC).", "the phases relaxed again in LDA, in our DFT code, with steps from PET-MAD (96 atoms): 199 s on 4 vCPUs (AMD EPYC).", "LDA relaxations and responses to fields and strains, for 3 phases, in our DFT code (96 atoms): 1,472 s on 16 vCPUs (AMD EPYC).", "HSE06 relaxations and responses to fields and strains, for 3 phases, in our DFT code (96 atoms): 469 s on one H200."]}